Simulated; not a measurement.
{"formula": "Ca2Pt4AuGa3", "space_group": "P-4m2", "property": "Mössbauer parameters", "of": {"nucleus": "197Au"}, "method": {"name": "r²SCAN", "program": "dft", "known_error": "Those of linear gold(I) were 11 to 38% too small, and those of square-planar gold(III) up to 1.9 mm/s off, most of all where the measured one is near zero."}, "notes": ["Spin–orbit coupling is left out, which can move the gradients at and beside Pt and Au. In our tests it moved some heavy elements' by next to nothing, and Bi's in Bi₂Se₃ by over half.", "The line was fitted to shifts from −1.47 to +2.45 mm/s, so one outside that range may be further off."], "values": {"sites": {"Au": {"isomer_shift_mm_per_s": null, "quadrupole_splitting_mm_per_s": -0.33, "Vzz_1e21_V_per_m2": -3.09, "asymmetry": 0, "Vzz_axis": "along c"}}}, "structure": {"cell": {"a": 4.101, "c": 11.251}, "sites": [["Ca", "2g", 0, 0.5, 0.2554], ["Pt", "1a", 0, 0, 0], ["Pt", "1b", 0.5, 0.5, 0], ["Pt", "2g", 0, 0.5, 0.6557], ["Au", "1c", 0.5, 0.5, 0.5], ["Ga", "1d", 0, 0, 0.5], ["Ga", "2g", 0, 0.5, 0.8706]], "relaxed_in": "r²SCAN", "starting_structure": "a calculated one from the Alexandria database"}, "ground_state": {"method": "r²SCAN", "program": "dft", "energy_above_hull_meV_per_atom": 63, "magnetic_order": "none"}, "notes_on_the_results": {"notes": ["The parameters are for atoms at rest. Velocities are for the γ ray of 77.3 keV. The splitting has the sign of eQVzz, for the ground level's tabulated quadrupole moment Q of +547 mb (Stone, IAEA, INDC(NDS)-0833, 2021).", "At Au the isomer shift comes out as +2.50 mm/s.", "At Au, a coarser mesh of k-points changes the quadrupole splitting by 0.03 mm/s.", "By Löwdin's projections in the DFT code, Au's d orbitals hold 9.65 electrons, and dxy + dx²−y² − (dxz + dyz)/2 − dz² is −0.03, with z along the axis of Vzz. These counts move charge from anions to cations, so they compare only between sites with like neighbours, and to about 0.03 electron. A positive imbalance makes Vzz more positive, but uneven p orbitals, which aren't counted, often outweigh it.", "The isomer shift is against a source in Pt, from the density at the nucleus by a straight line that is fitted to the measured shifts of 12 sites. It misses those by nearly a fifth of their range, so the shift isn't given as a value."]}, "run_times": {"this_property": ["r²SCAN single point with electric field gradients (10 atoms, 1,960 k-points): 1.9 min on 4 vCPUs (Intel Xeon).", "r²SCAN single point with electric field gradients on a coarser k-mesh as a check (10 atoms, 968 k-points): 59 s on 4 vCPUs (Intel Xeon).", "r²SCAN single point (10 atoms, 432 k-points): 44 s on 4 vCPUs (AMD EPYC).", "Together these used 14 vCPU-minutes."]}}